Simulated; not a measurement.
{"series": "H on the dangling bonds in a stack of SiO₂ on squeezed Si(001)", "what_changes": "the site", "about": "These values are gathered from the members' own records, and the series may have further members that aren't given here. A pair of members is compared in the methods that have both. The methods disagree on it if two put it in opposite orders, each by more than any stated margin, and it's otherwise too close to tell if one is within that margin. Signs are counted likewise. A percentage is null where the mean size is within the margin. Agreement between methods doesn't show that they're right.", "quantities": [{"quantity": "the binding energy against the free atoms or radicals, in eV, with the Fermi level at mid-gap in Si", "methods_and_checks": ["Plane-wave PAW DFT, with waves that fade out about a cutoff of 510 eV and end at 561, the one k-point (¼, ¼, ¼) and 0.01 eV of Gaussian smearing. The meta-GGA r²SCAN and the screened hybrid HSE06 each relaxed all the atoms, at a fixed lattice. The learned potential PET-MAD proposed the forms. Each defect is in its lowest held charge, and a group such as OH is whole unless a note says otherwise. A layer's band edges are calculated apart, in the same functional on a k-mesh, and lined up by the potential at its inner atoms. They are the bulk material's, and lack a thin layer's confinement, though a monolayer's are those of the lone sheet. A crystal's have r²SCAN's shift from spin–orbit coupling, which nothing else has, and a glass's lie in the tails of its bands. Against 10 measured activation energies of H₂'s reaction with dangling bonds and of the H's loss, with zero-point terms, HSE06 was 0.35 eV off on average (16% of their size). That missed our marks, but beat predicting no change between like cases. The others' mean misses were: HISS 0.36 eV (17%), r²SCAN 0.39 eV (18%). At the Si and Ge of a channel, its barriers counted from H₂ in the gas were on average 0.33 eV too low (21%), and its energies to free an H atom 0.48 eV too high (18%). Some of the measured barriers count from H₂ dissolved in the oxide, which could move that first error by 0.1 eV (6%) either way. Those are all in Si, SiGe, SiC or SiO₂, and no other material's, passivant's or step's energy was checked. r²SCAN's anharmonic X–H stretches were on average 2.6% from 12 measured ones, some of them on free surfaces. That failed our check, as it did no better between like cases than predicting no change. Against 10 measured levels of dangling bonds at Si and SiC under SiO₂, HSE06 was 0.58 eV off on average (28% of the gap). That failed our check, as it did no better between like cases than predicting no change. On Si its +1/0 levels were on average 0.31 eV too low (28%), and its 0/−1 levels 0.13 eV too high (12%). On SiC those of a C adatom over a second-layer C, which may not be the measured centre, were 2.01 eV too high (62%). Against 46 measured levels of main-group defects in bulk crystals, placed in the middle of such stacks' channels, HSE06 gave a value for 43, and was 0.13 eV off on average (7% of the gap). That missed our marks, but beat predicting no change between like cases. Against 24 measured levels of transition metals placed likewise, HSE06 was 0.18 eV off on average (13% of the gap). That passed our check. Against 9 measured levels in insulators, which are less surely assigned, HSE06 gave a value for 7, and was 0.54 eV off on average (8% of the insulator's calculated gap), mostly too low. That missed our marks, but beat predicting no change between like cases. Against 36 measured valence offsets at insulators, HSE06 was 0.73 eV off on average (36% of their size), mostly too low. That missed our marks, but beat predicting no change between like cases. HSE06's isotropic hyperfine couplings were a median of 22% from 9 measured ones. That missed our marks, but beat predicting no change between like cases. On SiO₂ on squeezed Si(001): The disorder of so small a cell leaves a built-in field of about 0.5 V/nm in the film, in HSE06, which shifts its levels with depth."], "members": [{"member": "a dangling bond on O, backed by one Si, at H115, 5.4 Å into the amorphous SiO₂ from interface 1, squeezed Si(001) under SiO₂", "note": "At mid-gap HSE06 has the charge −1 when bare, and 0 with the passivant. Bare: In r²SCAN charge −1 lies 1.63 eV lower, by its relaxation alone, once the defect has moved to a site nearby, which isn't counted here.", "HSE06": 4.75, "HISS": 4.93, "r²SCAN": 4.6}, {"member": "a dangling bond on Si, backed by three O, at H113, 3.3 Å into the amorphous SiO₂ from interface 2, squeezed Si(001) under SiO₂", "note": "Bare: In charge −1 the atoms ended in different forms in HSE06 and r²SCAN, so part of their difference is one of structure.", "HSE06": 4.23, "HISS": 4.32, "r²SCAN": 4.2}], "agreement": {"margin": 0.05, "all methods": {"on_each_member's_sign": {"agree": 2, "disagree": 0}, "on_each_pair's_order": {"agree": 1, "disagree": 0}}, "HISS against HSE06": {"on_each_member's_sign": {"agree": 2, "disagree": 0}, "on_each_pair's_order": {"agree": 1, "disagree": 0}, "mean_difference": 0.135, "mean_absolute_difference_as_percent_of_the_mean_size": 3.0, "mean_absolute_difference_in_changes_between_members_as_percent_of_their_mean_size": 17.3}, "r²SCAN against HSE06": {"on_each_member's_sign": {"agree": 2, "disagree": 0}, "on_each_pair's_order": {"agree": 1, "disagree": 0}, "mean_difference": -0.09, "mean_absolute_difference_as_percent_of_the_mean_size": 2.0, "mean_absolute_difference_in_changes_between_members_as_percent_of_their_mean_size": 23.1}}}, {"quantity": "the energy that passivation takes up, in eV, with atoms exchanged with their elements and the Fermi level at mid-gap in Si", "methods_and_checks": ["Plane-wave PAW DFT, with waves that fade out about a cutoff of 510 eV and end at 561, the one k-point (¼, ¼, ¼) and 0.01 eV of Gaussian smearing. The meta-GGA r²SCAN and the screened hybrid HSE06 each relaxed all the atoms, at a fixed lattice. The learned potential PET-MAD proposed the forms. Each defect is in its lowest held charge, and a group such as OH is whole unless a note says otherwise. A layer's band edges are calculated apart, in the same functional on a k-mesh, and lined up by the potential at its inner atoms. They are the bulk material's, and lack a thin layer's confinement, though a monolayer's are those of the lone sheet. A crystal's have r²SCAN's shift from spin–orbit coupling, which nothing else has, and a glass's lie in the tails of its bands. Against 10 measured activation energies of H₂'s reaction with dangling bonds and of the H's loss, with zero-point terms, HSE06 was 0.35 eV off on average (16% of their size). That missed our marks, but beat predicting no change between like cases. The others' mean misses were: HISS 0.36 eV (17%), r²SCAN 0.39 eV (18%). At the Si and Ge of a channel, its barriers counted from H₂ in the gas were on average 0.33 eV too low (21%), and its energies to free an H atom 0.48 eV too high (18%). Some of the measured barriers count from H₂ dissolved in the oxide, which could move that first error by 0.1 eV (6%) either way. Those are all in Si, SiGe, SiC or SiO₂, and no other material's, passivant's or step's energy was checked. r²SCAN's anharmonic X–H stretches were on average 2.6% from 12 measured ones, some of them on free surfaces. That failed our check, as it did no better between like cases than predicting no change. Against 10 measured levels of dangling bonds at Si and SiC under SiO₂, HSE06 was 0.58 eV off on average (28% of the gap). That failed our check, as it did no better between like cases than predicting no change. On Si its +1/0 levels were on average 0.31 eV too low (28%), and its 0/−1 levels 0.13 eV too high (12%). On SiC those of a C adatom over a second-layer C, which may not be the measured centre, were 2.01 eV too high (62%). Against 46 measured levels of main-group defects in bulk crystals, placed in the middle of such stacks' channels, HSE06 gave a value for 43, and was 0.13 eV off on average (7% of the gap). That missed our marks, but beat predicting no change between like cases. Against 24 measured levels of transition metals placed likewise, HSE06 was 0.18 eV off on average (13% of the gap). That passed our check. Against 9 measured levels in insulators, which are less surely assigned, HSE06 gave a value for 7, and was 0.54 eV off on average (8% of the insulator's calculated gap), mostly too low. That missed our marks, but beat predicting no change between like cases. Against 36 measured valence offsets at insulators, HSE06 was 0.73 eV off on average (36% of their size), mostly too low. That missed our marks, but beat predicting no change between like cases. HSE06's isotropic hyperfine couplings were a median of 22% from 9 measured ones. That missed our marks, but beat predicting no change between like cases. On SiO₂ on squeezed Si(001): The disorder of so small a cell leaves a built-in field of about 0.5 V/nm in the film, in HSE06, which shifts its levels with depth."], "members": [{"member": "a dangling bond on O, backed by one Si, at H115, 5.4 Å into the amorphous SiO₂ from interface 1, squeezed Si(001) under SiO₂", "note": "At mid-gap HSE06 has the charge −1 when bare, and 0 with the passivant. Bare: In r²SCAN charge −1 lies 1.63 eV lower, by its relaxation alone, once the defect has moved to a site nearby, which isn't counted here.", "HSE06": -2.49, "HISS": -2.67, "r²SCAN": -2.27}, {"member": "a dangling bond on Si, backed by three O, at H113, 3.3 Å into the amorphous SiO₂ from interface 2, squeezed Si(001) under SiO₂", "note": "Bare: In charge −1 the atoms ended in different forms in HSE06 and r²SCAN, so part of their difference is one of structure.", "HSE06": -1.97, "HISS": -2.06, "r²SCAN": -1.87}], "agreement": {"margin": 0.05, "all methods": {"on_each_member's_sign": {"agree": 2, "disagree": 0}, "on_each_pair's_order": {"agree": 1, "disagree": 0}}, "HISS against HSE06": {"on_each_member's_sign": {"agree": 2, "disagree": 0}, "on_each_pair's_order": {"agree": 1, "disagree": 0}, "mean_difference": -0.135, "mean_absolute_difference_as_percent_of_the_mean_size": 6.1, "mean_absolute_difference_in_changes_between_members_as_percent_of_their_mean_size": 17.3}, "r²SCAN against HSE06": {"on_each_member's_sign": {"agree": 2, "disagree": 0}, "on_each_pair's_order": {"agree": 1, "disagree": 0}, "mean_difference": 0.16, "mean_absolute_difference_as_percent_of_the_mean_size": 7.2, "mean_absolute_difference_in_changes_between_members_as_percent_of_their_mean_size": 23.1}}}]}